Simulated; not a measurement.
{"material": "amorphous SiO₂/largely crystalline HfO₂ with an oxide layer of 75% Tl and 25% La", "family": "dipole layers between amorphous silica and largely crystalline hafnia", "design": {"dopant": "Tl", "codopant": "La", "share": 25}, "added_cations_1e14_per_cm2": {"La": 1.81, "Tl": 5.44}, "method": "Learned potentials made this structure. NEP89 quenched the two films, and PET-MAD relaxed them, and then, with every mass set to 25 u, melted the middle of the stack at 5000 K, held it at 3200 K for 4.5 ps, cooled it to 1400 K in 9 ps and then to 100 K, and relaxed it. r²SCAN at 500 eV (PAW, Γ point, dipole correction) then relaxed it for up to 12 steps, towards 0.12 eV/Å. Atoms tagged 0 stayed where the potentials put them, and those tagged 2 moved as one body. The undoped stacks' and crystalline oxides' values were calculated beforehand in the DFT code, with the same PAW files. A threshold shift is the vacuum step of a blank, which is the same stack with a layer of HfO₂, less this stack's.", "check_against_measurements": "This method missed its check: for six elements, differences between mean shifts were 0.32 V off, where 0.25 was allowed and predicting no change gives 0.44. That supports a large change's direction, and not its size. The other quantities are unchecked. No measured shift was compared for Tl.", "limits": "There is no silicon channel, gate metal or fixed charge, and the layer was put at the interface by hand. The potentials have no explicit long-range electrostatics. PET-MAD's energies favour large dipoles more than r²SCAN's do, so it probably exaggerates differences between layers. The slab's free faces can set its gap. The melt's height is fixed by an assumed volume for each oxide, which the added thickness mostly repeats.", "note": "This is one small glass. Its step scatters from glass to glass by 0.6 to 1.2 V, depending on the layer, so only the mean of many is a prediction. A state's shares are as the DFT code divides it among the atoms, and another division would give other shares.", "zero_of_the_shifts": "The blank only adds HfO₂ to HfO₂, which should shift nothing, yet its vacuum step lies 0.26 ± 0.05 V from that of the stack with no layer, for an unknown cause. So the zero of these shifts is unsure by about that much, and those from the blank were mostly more negative than the measured ones.", "threshold_shift_of_all_cells_V": {"mean": -1.09, "standard_error": 0.087, "cells": 125, "mean_from_the_stack_with_no_layer": -0.82}, "r2SCAN": {"vacuum_step_hafnia_less_silica_eV": -0.643, "slab_gap_eV": 3.369, "highest_filled_state_shares": {"O": 0.67, "Si": 0.01, "Hf": 0.03, "Tl": 0.29, "La": 0.0}, "lowest_empty_state_shares": {"O": 0.33, "Si": 0.02, "Hf": 0.03, "Tl": 0.55, "La": 0.06}, "threshold_shift_V": -0.858, "largest_force_left_eV_per_angstrom": 0.078, "dopants": {"La": {"effective_coordination_number": 4.37, "oxygen_bond_angstrom": 2.366, "share_of_its_oxygens_on_Si": 0.44, "share_of_its_oxygens_on_Hf": 0.56}, "Tl": {"effective_coordination_number": 4.14, "oxygen_bond_angstrom": 2.712, "share_of_its_oxygens_on_Si": 0.33, "share_of_its_oxygens_on_Hf": 0.67}}, "Si_O_Si_bridges": 46, "oxygens_on_one_Si": 5, "O_O_bonds": 0}, "structure_from_the_learned_potentials": {"cell_angstrom": [10.5, 10.5, 29.0], "elements": "O Si O O O O Si O O O Si O O O Si O O Si O Si O Si O O O Si O Si Si O Si Si O O O O Si O O O O O Si O O O O O Si Si Si Si O O O O O O O O Si O O Si Si Si O O Si O Si O O Hf O Hf Hf Hf Hf O Hf O Hf Hf O O Hf O Hf O Hf O Hf O O Hf O O O Hf O Hf O O O O O O O O O O Hf O O O O O O O O O O O Hf Hf Hf O Hf O O Hf O O O O Hf O Hf O Hf O O O O Tl Tl O O Tl La O Tl Tl O Tl O La", "tags": "01010000100110100100010101110100001000111101111011010101101111101001001111221122122112121211222211111221222112212122211112221221111212111222212111111111111111", "positions_angstrom": [[2.121, 7.28, 5.121], [7.153, 9.997, 11.736], [10.264, 1.556, 7.856], [3.538, 6.852, 14.8], [2.691, 8.242, 7.61], [8.355, 8.876, 6.675], [4.831, 10.38, 6.004], [0.05, 10.174, 5.895], [5.751, 2.707, 12.413], [6.27, 8.581, 8.243], [0.687, 0.964, 6.632], [4.03, 8.248, 9.909], [1.41, 2.555, 9.839], [10.127, 7.461, 5.492], [2.681, 7.935, 10.813], [0.096, 8.623, 7.908], [5.405, 4.219, 6.27], [5.234, 4.387, 9.731], [1.073, 3.748, 7.46], [0.381, 2.865, 8.615], [3.674, 9.359, 5.426], [9.328, 4.52, 10.734], [3.021, 3.514, 5.597], [8.435, 8.852, 11.474], [0.8, 4.905, 5.137], [6.071, 6.471, 11.822], [5.668, 5.096, 11.115], [4.257, 3.022, 13.097], [0.868, 6.426, 5.704], [6.37, 7.378, 10.526], [1.425, 3.586, 5.885], [3.498, 0.993, 8.227], [4.831, 1.484, 5.53], [4.603, 10.494, 7.597], [7.583, 1.083, 11.44], [6.742, 6.724, 6.513], [9.913, 8.779, 6.445], [4.023, 2.496, 7.829], [3.437, 1.092, 9.825], [5.022, 6.921, 12.939], [6.611, 9.725, 13.218], [0.094, 4.59, 11.755], [6.857, 8.356, 6.757], [3.699, 3.89, 9.955], [3.103, 2.408, 12.032], [9.728, 3.772, 9.339], [7.482, 6.616, 12.654], [1.055, 6.288, 7.323], [3.401, 6.148, 13.306], [0.186, 5.54, 13.087], [1.317, 7.613, 8.213], [8.722, 7.224, 11.76], [0.813, 2.128, 5.482], [2.169, 9.267, 11.533], [2.126, 0.716, 7.374], [4.167, 2.185, 14.442], [6.205, 3.037, 9.812], [6.137, 9.443, 5.761], [8.881, 6.108, 10.533], [1.507, 7.402, 9.778], [5.606, 8.539, 9.72], [8.153, 3.634, 11.436], [2.896, 6.701, 11.818], [5.452, 5.758, 6.884], [6.911, 2.593, 11.264], [3.242, 7.932, 6.092], [4.287, 6.706, 6.277], [6.019, 9.864, 10.559], [4.372, 2.923, 6.286], [5.309, 5.519, 8.49], [2.928, 2.548, 10.436], [10.075, 7.036, 12.652], [4.407, 10.38, 20.27], [9.638, 3.458, 15.65], [2.6, 3.38, 21.858], [4.35, 4.794, 22.344], [2.648, 6.313, 19.865], [9.581, 1.415, 19.749], [4.35, 10.042, 22.358], [6.104, 5.906, 22.064], [5.943, 6.467, 19.733], [9.599, 3.377, 21.862], [0.85, 4.792, 22.344], [0.634, 9.227, 18.483], [7.615, 2.62, 19.562], [2.6, 0.654, 22.062], [9.761, 6.573, 19.9], [4.349, 8.668, 23.829], [0.948, 3.812, 18.484], [7.846, 3.419, 23.817], [4.533, 9.351, 18.38], [4.372, 5.278, 20.306], [9.601, 2.126, 23.446], [2.599, 8.628, 21.874], [4.346, 3.422, 23.815], [0.851, 10.04, 22.358], [0.864, 2.386, 20.041], [6.094, 0.337, 18.25], [2.299, 2.37, 18.021], [7.999, 4.224, 18.358], [7.643, 9.145, 16.289], [7.852, 4.792, 22.348], [0.849, 6.226, 23.875], [7.827, 3.759, 16.454], [4.35, 0.983, 23.874], [6.097, 3.382, 21.86], [6.097, 8.63, 21.874], [0.869, 4.079, 16.422], [7.874, 5.642, 20.223], [0.85, 0.982, 23.876], [0.853, 3.421, 23.815], [4.582, 9.142, 16.437], [2.6, 7.373, 23.453], [1.08, 7.61, 19.63], [7.855, 6.226, 23.878], [9.6, 0.649, 22.066], [6.102, 0.655, 22.064], [2.394, 5.364, 18.156], [9.694, 5.413, 18.287], [2.579, 10.162, 18.392], [0.858, 8.41, 16.71], [9.601, 5.904, 22.06], [9.598, 8.626, 21.873], [4.35, 6.228, 23.873], [6.037, 1.384, 19.992], [7.848, 10.04, 22.36], [6.1, 2.13, 23.445], [9.685, 2.825, 18.151], [2.606, 1.276, 19.723], [9.626, 0.154, 18.145], [7.891, 0.075, 20.228], [2.601, 2.131, 23.444], [4.037, 7.547, 19.154], [2.599, 5.907, 22.059], [0.727, 10.432, 20.233], [6.287, 5.345, 18.202], [7.809, 9.531, 18.205], [7.85, 0.981, 23.879], [9.602, 7.373, 23.453], [0.85, 8.668, 23.829], [6.102, 7.375, 23.455], [4.369, 2.342, 19.642], [7.845, 8.666, 23.831], [9.826, 1.722, 14.958], [3.967, 4.597, 13.258], [0.198, 10.417, 10.87], [9.642, 9.752, 14.803], [0.851, 5.124, 20.261], [9.787, 4.931, 14.275], [1.997, 1.196, 15.825], [5.895, 8.145, 15.015], [1.674, 5.716, 13.694], [4.422, 3.622, 17.28], [6.5, 1.399, 15.276], [9.218, 8.189, 18.876], [3.673, 10.166, 13.21], [6.388, 8.24, 18.847], [1.649, 6.387, 16.095]]}, "structure_after_r2SCAN": {"cell_angstrom": [10.5, 10.5, 29.0], "elements": "O Si O O O O Si O O O Si O O O Si O O Si O Si O Si O O O Si O Si Si O Si Si O O O O Si O O O O O Si O O O O O Si Si Si Si O O O O O O O O Si O O Si Si Si O O Si O Si O O Hf O Hf Hf Hf Hf O Hf O Hf Hf O O Hf O Hf O Hf O Hf O O Hf O O O Hf O Hf O O O O O O O O O O Hf O O O O O O O O O O O Hf Hf Hf O Hf O O Hf O O O O Hf O Hf O Hf O O O O Tl Tl O O Tl La O Tl Tl O Tl O La", "tags": "01010000100110100100010101110100001000111101111011010101101111101001001111221122122112121211222211111221222112212122211112221221111212111222212111111111111111", "positions_angstrom": [[2.121, 7.28, 5.121], [7.217, 10.088, 11.562], [10.264, 1.556, 7.856], [3.505, 7.032, 14.662], [2.691, 8.242, 7.61], [8.355, 8.876, 6.675], [4.831, 10.38, 6.004], [0.05, 10.174, 5.895], [5.758, 2.76, 12.329], [6.27, 8.581, 8.243], [0.687, 0.964, 6.632], [3.955, 8.595, 9.802], [1.422, 2.612, 9.837], [10.127, 7.461, 5.492], [2.724, 8.072, 10.771], [0.096, 8.623, 7.908], [5.405, 4.219, 6.27], [5.271, 4.419, 9.731], [1.073, 3.748, 7.46], [0.381, 2.865, 8.615], [3.674, 9.359, 5.426], [9.305, 4.603, 10.622], [3.021, 3.514, 5.597], [8.46, 8.963, 11.173], [0.8, 4.905, 5.137], [6.151, 6.526, 11.801], [5.787, 5.152, 11.072], [4.282, 3.1, 13.039], [0.868, 6.426, 5.704], [6.187, 7.54, 10.571], [1.425, 3.586, 5.885], [3.498, 0.993, 8.227], [4.831, 1.484, 5.53], [4.603, 10.494, 7.597], [7.651, 1.184, 11.373], [6.742, 6.724, 6.513], [9.913, 8.779, 6.445], [4.023, 2.496, 7.829], [3.434, 1.121, 9.823], [5.241, 6.804, 13.081], [6.713, 9.723, 13.034], [0.081, 4.716, 11.624], [6.857, 8.356, 6.757], [3.745, 3.913, 9.981], [3.107, 2.443, 12.03], [9.699, 3.772, 9.28], [7.629, 6.747, 12.474], [1.055, 6.288, 7.323], [3.521, 6.257, 13.205], [0.254, 5.781, 12.846], [1.317, 7.613, 8.213], [8.784, 7.361, 11.491], [0.813, 2.128, 5.482], [2.133, 9.281, 11.621], [2.126, 0.716, 7.374], [4.243, 2.33, 14.426], [6.247, 3.081, 9.746], [6.137, 9.443, 5.761], [8.867, 6.18, 10.311], [1.562, 7.431, 9.778], [5.548, 8.703, 9.677], [8.156, 3.745, 11.392], [3.294, 6.864, 11.667], [5.452, 5.758, 6.884], [6.945, 2.668, 11.203], [3.242, 7.932, 6.092], [4.287, 6.706, 6.277], [6.069, 10.05, 10.404], [4.372, 2.923, 6.286], [5.309, 5.519, 8.49], [2.942, 2.58, 10.43], [10.184, 7.247, 12.307], [4.594, 10.842, 19.869], [9.713, 3.778, 15.439], [2.784, 3.86, 21.454], [4.535, 5.274, 21.94], [2.829, 6.748, 19.441], [9.753, 1.888, 19.371], [4.534, 10.521, 21.953], [6.289, 6.386, 21.659], [6.107, 6.951, 19.371], [9.783, 3.856, 21.458], [1.034, 5.272, 21.94], [0.819, 9.696, 18.099], [7.799, 3.088, 19.188], [2.784, 1.134, 21.657], [9.96, 7.022, 19.49], [4.533, 9.147, 23.425], [1.164, 4.225, 18.078], [8.03, 3.899, 23.412], [4.726, 9.794, 17.998], [4.553, 5.732, 19.898], [9.785, 2.605, 23.042], [2.784, 9.108, 21.47], [4.531, 3.902, 23.41], [1.036, 10.52, 21.953], [1.041, 2.84, 19.641], [6.285, 0.791, 17.85], [2.528, 2.796, 17.644], [8.141, 4.723, 18.009], [7.913, 9.507, 15.962], [8.036, 5.272, 21.943], [1.034, 6.706, 23.47], [7.889, 4.219, 16.134], [4.535, 1.463, 23.47], [6.282, 3.862, 21.456], [6.282, 9.109, 21.47], [1.058, 4.354, 16.032], [8.061, 6.089, 19.823], [1.035, 1.462, 23.471], [1.037, 3.9, 23.41], [4.84, 9.463, 16.076], [2.785, 7.853, 23.049], [1.275, 8.057, 19.202], [8.04, 6.706, 23.473], [9.784, 1.129, 21.662], [6.287, 1.134, 21.659], [2.524, 5.821, 17.728], [9.868, 5.894, 17.848], [2.776, 10.6, 17.994], [0.97, 8.923, 16.309], [9.786, 6.384, 21.655], [9.783, 9.105, 21.468], [4.534, 6.707, 23.469], [6.208, 1.856, 19.595], [8.033, 10.519, 21.955], [6.285, 2.61, 23.04], [9.84, 3.307, 17.737], [2.805, 1.714, 19.338], [9.808, 0.636, 17.77], [8.08, 0.542, 19.839], [2.785, 2.61, 23.039], [4.232, 8.007, 18.797], [2.783, 6.386, 21.654], [0.922, 10.894, 19.842], [6.469, 5.894, 17.8], [8.012, 9.985, 17.867], [8.035, 1.461, 23.475], [9.786, 7.852, 23.049], [1.035, 9.147, 23.425], [6.286, 7.855, 23.051], [4.548, 2.806, 19.296], [8.03, 9.146, 23.426], [9.662, 2.082, 14.648], [3.96, 4.663, 13.185], [0.268, 10.657, 11.212], [9.852, 10.119, 14.484], [1.03, 5.575, 19.853], [9.898, 5.366, 14.144], [2.098, 1.584, 15.519], [6.207, 8.244, 14.904], [1.763, 5.946, 13.357], [4.579, 4.16, 16.75], [6.781, 1.63, 15.045], [9.414, 8.661, 18.526], [3.773, 10.188, 13.27], [6.576, 8.714, 18.484], [1.496, 6.753, 15.715]]}, "run_times": ["melt and quench of 2 cells with the learned potential PET-MAD, 64 runs (158 atoms): 2,806 to 4,915 s each on 4 vCPUs (AMD EPYC, Intel Xeon).", "r²SCAN relaxation, 125 runs (158 atoms): 82 to 870 s each on 16 vCPUs (AMD EPYC, Intel Xeon).", "HSE06 single point, 4 runs (158 atoms): 416 to 994 s each on 16 vCPUs (AMD EPYC, Intel Xeon)."]}